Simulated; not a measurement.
{"formula": "Cd2Sn2As3P", "space_group": "C2", "property": "band gap under pressure", "method": {"name": "r²SCAN+rVV10, from cells of slightly less and more volume with the shape and atoms relaxed, at 0 K", "program": "dft", "known_error": "In our tests of r²SCAN on nine mostly stiff crystals without moments, the gap's dE/d ln V was on average 1.0 eV from the measured one and its dE/dP 7 meV per GPa, though a soft crystal's error per GPa can be many times that."}, "notes": ["The remaining notes are on the crystal's structure and ground state.", "The ground state's two gaps alone don't show whether spin–orbit coupling has inverted the bands."], "caution": "Some of these results are doubtful; see the notes after them.", "structure": {"cell": {"a": 13.291, "b": 6.078, "c": 6.043, "beta": 116.79}, "sites": [["Cd", "4c", 0.1204, 0, 0.8606], ["Sn", "4c", 0.1243, 0.4886, 0.3774], ["As", "2a", 0, 0.7381, 0], ["As", "4c", 0.2502, 0.7404, 0.7494], ["P", "2b", 0, 0.2542, 0.5]], "relaxed_in": "r²SCAN+rVV10", "starting_structure": "a calculated one from the Open Quantum Materials Database"}, "values": {"gap_slope_with_pressure_meV_per_GPa": 72.4, "gap_slope_with_log_volume_eV": -4.35, "least_direct_gap_slope_with_log_volume_eV": -4.35, "hydrostatic_bulk_modulus_GPa": 60.0}, "ground_state": {"method": "r²SCAN+rVV10", "program": "dft", "energy_above_hull_meV_per_atom": 2, "band_gap_eV": 0.17, "band_gap_with_spin_orbit_eV": 0.12, "magnetic_order": "none"}, "notes_on_the_results": {"notes": ["With 1% less and more volume (steps of 0.01 in ln V), and the shape and atoms relaxed, the pressure changes by +0.61 and −0.59 GPa, which is a bulk modulus of 60.0 GPa. Each 1% of volume changes a by 0.35%, b by 0.31% and c by 0.34%, and the angles too.", "The r²SCAN+rVV10 gap changes by +43 meV when squeezed and by −43 meV when stretched, so dE/d ln V is −4.35 eV and dE/dP is 72.4 meV per GPa.", "The gap stays direct, so the least direct gap has nearly the same slope.", "Spin–orbit coupling may invert the bands, and these values, which leave it out, could then be far off.", "The remaining notes are on the crystal's structure and ground state.", "In r²SCAN+rVV10, a gap as narrow as this crystal's is often half the real one, or less."]}, "run_times": {"this_property": ["r²SCAN+rVV10 relaxation in a fixed cell, 7 runs (8 atoms, 200 k-points): from 18 s (1 step) to 71 s (4 steps) on 16 vCPUs, summing to 4.5 min.", "r²SCAN+rVV10 single point with band energies, 3 runs (8 atoms, 120 k-points): from 22 s (bands at 157 k-points) to 26 s (bands at 179 k-points) on 16 vCPUs, summing to 71 s.", "Together these used 91 vCPU-minutes."]}}